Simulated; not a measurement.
{"formula": "ZnGa2SiAs4", "space_group": "I-42m", "property": "elastic stiffness", "method": {"name": "r²SCAN, from the stresses under strains of about 1% with the atoms relaxed, at 0 K", "program": "dft", "known_error": "In our tests of r²SCAN on semiconductors and insulators without moments, the bulk modulus was typically 6% from the measured one (167 crystals), and the shear modulus 4%, mostly too high (57)."}, "notes": ["The constants are the independent ones, in Voigt's notation, with x along a and y in the plane of a and b.", "The first three moduli are a polycrystal's, as Hill's means of Reuss's and Voigt's bounds, and they give the sound speeds and the Debye temperature. The hydrostatic bulk modulus is a single crystal's, in the limit of zero pressure. The minimum conductivity is Cahill's estimate of what vibrations alone would carry in the same solid fully disordered, at high temperature, and isn't the crystal's.", "An elastically stable crystal can still have unstable vibrations.", "The remaining notes are on the crystal's structure and ground state.", "The gap in r²SCAN is typically 20 to 30% too narrow, by our tests."], "values": {"bulk_modulus_GPa": 74.6, "shear_modulus_GPa": 48.1, "young_modulus_GPa": 119, "poisson_ratio": 0.23, "elastically_stable": true, "elastic_constants_GPa": {"C11": 120, "C12": 50.8, "C13": 53.0, "C33": 118, "C44": 61.9, "C66": 60.3}, "density_g_per_cm3": 5.0, "hydrostatic_bulk_modulus_GPa": 74.6, "bulk_modulus_bounds_GPa": [74.6, 74.6], "shear_modulus_bounds_GPa": [46.0, 50.2], "universal_anisotropy_index": 0.45, "bulk_over_shear_modulus": 1.55, "young_moduli_along_x_y_z_GPa": [88.7, 88.7, 84.8], "linear_compressibilities_along_x_y_z_per_TPa": [4.46, 4.46, 4.48], "longitudinal_sound_speed_km_per_s": 5.27, "transverse_sound_speed_km_per_s": 3.1, "mean_sound_speed_km_per_s": 3.44, "debye_temperature_K": 365, "minimum_lattice_thermal_conductivity_W_per_m_K": 0.81}, "structure": {"cell": {"a": 5.638, "c": 11.122}, "sites": [["Zn", "2a", 0, 0, 0], ["Ga", "4d", 0, 0.5, 0.25], ["Si", "2b", 0, 0, 0.5], ["As", "8i", 0.2435, 0.2435, 0.3781]], "relaxed_in": "r²SCAN", "starting_structure": "a calculated one from the Alexandria database"}, "ground_state": {"method": "r²SCAN", "program": "dft", "energy_above_hull_meV_per_atom": 1, "magnetic_order": "none"}, "run_times": {"this_property": ["r²SCAN relaxation in a fixed cell for the elastic constants, 2 runs (8 atoms, 5×5×5 k-mesh, 4 steps): 14 s each on 16 vCPUs (AMD EPYC).", "r²SCAN relaxation in a fixed cell for the elastic constants, 2 runs (8 atoms, 5×5×5 k-mesh, 5 steps): 30 to 31 s each on 4 vCPUs (AMD EPYC).", "Together these used 12 vCPU-minutes."]}}